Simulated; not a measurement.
{"formula": "Tl2UTe3O12", "space_group": "R-3m", "property": "band gap", "method": {"name": "HSE06, without phonons or spin–orbit coupling", "program": "dft", "known_error": "In our tests HSE06 left no gap in two magnets that are measured to have one of about 1 eV or more."}, "notes": ["The calculation keeps the crystal's symmetry, so it could miss a gap that needs orbitals or charges to order, or atoms to pair.", "The remaining notes are on the crystal's structure and ground state.", "A partly filled 5f shell has several states in r²SCAN, and a calculation can end in one that is up to 0.1 eV per atom above the lowest, with another gap and another ranking of the magnetic orders.", "The ground state's moments on uranium are the spins alone, without the orbital moments that spin–orbit coupling brings. The real moments on uranium, and their order, may be quite different, or they may vanish.", "r²SCAN can give a metal moments that are too large, or that the real one lacks, and can choose the wrong order."], "caution": "The crystal's structure or ground state is in some doubt; see the notes after the results.", "values": {"band_gap_eV": 0.0}, "structure": {"cell": {"a": 7.336, "c": 18.935}, "sites": [["Tl", "6c", 0, 0, 0.3918], ["U", "3a", 0, 0, 0], ["Te", "9d", 0.5, 0, 0.5], ["O", "18h", 0.1363, 0.8637, 0.9332], ["O", "18h", 0.1312, 0.8688, 0.184]], "relaxed_in": "r²SCAN", "starting_structure": "a calculated one from the Alexandria database"}, "ground_state": {"method": "r²SCAN", "program": "dft", "energy_above_hull_meV_per_atom": 33, "band_gap_eV": 0.0, "band_gap_with_spin_orbit_eV": 0.0, "magnetic_order": "antiferromagnetic", "kind_of_order_is_decided_in_this_method": false}, "notes_on_the_results": {"notes": ["The remaining notes are on the crystal's structure and ground state.", "The magnetic order is undecided, since the lowest states are too close to rank with confidence.", "The ground state's Fermi level lies about 0.7 eV above a gap of about 1.8 eV, with 4 electrons between them for every 36 atoms. r²SCAN puts the filled 5f levels of uranium too high and the empty ones too low, which can close a gap. Such salts are usually insulators, so the real crystal may well have a gap."]}, "run_times": {"this_property": ["HSE06 single point with band energies, 2 runs (36 atoms, 24 k-points, bands at 7 k-points, spin-polarised): 17 to 31 min each on 32 vCPUs (Intel Xeon).", "PBEsol+U single point, 3 runs (36 atoms, 4 k-points, spin-polarised): 30 s to 5.4 min each on 4 vCPUs (Intel Xeon), summing to 7.1 min.", "PBEsol+U search for the lowest filling of the orbitals (36 atoms, 4 k-points, spin-polarised, light settings): 23 s on 4 vCPUs (Intel Xeon).", "Together these used 26 vCPU-hours."]}}